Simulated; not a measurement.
{"formula": "Ta4CoRh5", "space_group": "P-1", "property": "plasma frequency and Fermi velocity", "method": {"name": "r²SCAN", "program": "The DFT code and BoltzTraP2 26.3.1", "known_error": "In our tests on 28 metals, its plasma frequencies missed the measured ones by 13% in the median and were mostly too high, most of all in the magnets Fe and FeSn, at 1.7 and 2.6 times the measured."}, "notes": ["BoltzTraP2 interpolated the bands from 16930 irreducible k-points. The sums over the Fermi surface are at 300 K, without spin–orbit coupling. The plasma frequency is Drude's, unscreened. All electrons are taken to have one mean free path λ, which isn't calculated. Correlations that make electrons heavier are left out.", "These are the figures of the magnetic order that is given, and can change much with that order.", "The remaining notes are on the crystal's structure and ground state.", "r²SCAN puts the magnetic metals Cr, Fe and Co too low in energy beside many of their compounds, so one that has been made can seem unstable, most of all where that element is among its competing phases.", "r²SCAN can give a metal moments that are too large, or that the real one lacks, and can choose the wrong order."], "caution": "The crystal's structure or ground state is in some doubt; see the notes after the results.", "values": {"plasma_frequency_eV": 2.41, "rms_fermi_velocity_1e5_m_per_s": 2.09, "resistivity_times_mean_free_path_1e-16_ohm_m2": 20.0, "lowest_plasma_frequency_eV": 2.13, "highest_plasma_frequency_eV": 2.68, "resistivity_times_mean_free_path_along_best_axis_1e-16_ohm_m2": 17.1, "resistivity_times_mean_free_path_along_worst_axis_1e-16_ohm_m2": 24.0}, "structure": {"cell": {"a": 4.716, "b": 5.473, "c": 6.332, "alpha": 76.21, "beta": 74.12, "gamma": 76.25}, "sites": [["Ta", "2i", 0.1853, 0.3067, 0.6313], ["Ta", "2i", 0.366, 0.1219, 0.1898], ["Co", "1a", 0, 0, 0], ["Rh", "1c", 0, 0.5, 0], ["Rh", "2i", 0.2208, 0.8141, 0.5965], ["Rh", "2i", 0.3932, 0.6015, 0.2083]], "relaxed_in": "r²SCAN", "starting_structure": "a calculated one from the Alexandria database"}, "ground_state": {"method": "r²SCAN", "program": "dft", "energy_above_hull_meV_per_atom": 73, "magnetic_order": "antiferromagnetic", "kind_of_order_is_decided_in_this_method": false}, "notes_on_the_results": {"notes": ["The plasma frequency is 2.68 eV at 16° from [11−1], 2.37 at 12° from [1−1−1] and 2.13 at 15° from [101], with a root mean square of 2.41. On their own k-mesh, these sums have 0.76 states per eV and atom at the Fermi level.", "The resistivity times λ is 17.1 × 10⁻¹⁶ Ω m² at 21° from [01−1], 19.9 at 14° from [1−1−1] and 24.0 at 22° from [101], with a harmonic mean of 20.0.", "The remaining notes are on the crystal's structure and ground state.", "The magnetic order is undecided, since the lowest states are too close to rank with confidence."]}, "run_times": {"this_property": ["r²SCAN single point with band energies, 99 runs (20 atoms, 324 k-points, spin-polarised): from 97 s (bands at 320 k-points) to 6.5 min (bands at 319 k-points) on 16 vCPUs, summing to 4.2 h.", "BoltzTraP2, band interpolation and Boltzmann transport, 4 runs (20 atoms, 22 bands): from 4 s (141 irreducible k-points) to 57 s (2,836 irreducible k-points) on 4 vCPUs (AMD EPYC), summing to 74 s.", "BoltzTraP2, band interpolation and Boltzmann transport, 2 runs (20 atoms, 22 bands): 2.5 min (7,918 irreducible k-points) and 14 min (16,930 irreducible k-points) on 32 vCPUs.", "Together these used 76 vCPU-hours."]}}